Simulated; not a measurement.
{"formula": "CrNbO4", "space_group": "C2/m", "property": "refractive index and optical absorption", "method": {"name": "r²SCAN+U by independent particles, moved to HSE06's gap, without excitons, local fields, phonons or spin–orbit coupling", "program": "dft", "known_error": "We have no test on magnets, and in our tests on 54 other crystals with direct gaps over 1.2 eV, it missed the refractive index measured below the gap by 3% on average."}, "notes": ["In a magnet one shift for all transitions is crude, and those within an ion's own shell, which colour many such crystals, are missing.", "The onsets share the error of HSE06's gap. In our tests on 44 magnetic insulators of 3d metals, HSE06 missed the measured gap, mostly an edge of absorption, by 0.7 eV on average, and was usually too wide.", "The remaining notes are on the crystal's structure and ground state.", "In our tests on oxides, the gap in r²SCAN with a U missed measured ones by 0.5 eV on average, and was about as often too wide as too narrow.", "r²SCAN+U can choose the wrong magnetic order, or give one to a crystal that really has none."], "values": {"refractive_index_at_long_wavelengths": 2.14, "electronic_permittivity": 4.6, "refractive_index_at_589_nm": 2.21, "refractive_index_at_589_nm_by_polarisation": {"at 16° from a": 2.17, "along b": 2.19, "at 33° from c": 2.28}, "birefringence_at_long_wavelengths": 0.097, "birefringence_at_589_nm": 0.108, "abbe_number": 23, "onset_of_direct_absorption_at_1_per_μm_eV": 3.94, "onset_above_band_gap_eV": 0.27, "onset_of_direct_absorption_at_10_per_μm_eV": 4.12, "direct_absorption_at_589_nm_per_μm": 0, "efficiency_of_an_ideal_solar_cell_0.5_μm_thick_by_direct_absorption_percent": 0.2}, "structure": {"cell": {"a": 12.337, "b": 3.871, "c": 6.605, "beta": 107.78}, "sites": [["Cr", "4i", 0.204, 0, 0.32], ["Nb", "4i", 0.1044, 0, 0.7305], ["O", "4i", 0.0545, 0, 0.3624], ["O", "4i", 0.1423, 0, 0.0143], ["O", "4i", 0.2606, 0, 0.643], ["O", "4i", 0.3631, 0, 0.3008]], "relaxed_in": "r²SCAN+U (U = 1 eV on Cr)", "starting_structure": "a calculated one from the Open Quantum Materials Database"}, "ground_state": {"method": "r²SCAN+U", "program": "dft", "energy_above_hull_meV_per_atom": 0, "magnetic_order": "antiferromagnetic"}, "notes_on_the_results": {"notes": ["Every transition is moved up by 1.17 eV, which makes the least direct gap 3.67 eV, as in HSE06. That is also its band gap, to within 0.02 eV.", "The transition across r²SCAN+U's least direct gap is forbidden or nearly so: its Kane energy 2|p|²/m is under 0.01 eV. The first transition at that point whose mean Kane energy is 1 eV or more lies 2.43 eV higher.", "Some polarisation reaches 1 per μm at 3.74 eV, and at 4.21 eV all of them do, a spread of 0.47 eV. The first polarisation lies nearly perpendicular to the ab plane and the last at 22° from a, 61° apart.", "Up to 11 eV, the mean ε₂, smoothed, has peaks of 7.7 at 7.1 eV and 4.5 at 10.1 eV."]}, "run_times": {"this_property": ["HSE06 single point with band energies (24 atoms, 36 k-points, bands at 6 k-points, spin-polarised): 61 s on 16 vCPUs (AMD EPYC).", "r²SCAN+U single point with independent-particle optics, 2 runs (24 atoms, 144 k-points, spin-polarised): 21 s (1 k-point for the optics, 74 empty bands) and 17 min (107 empty bands) on 16 vCPUs (AMD EPYC).", "Together these used 4.8 vCPU-hours."]}}